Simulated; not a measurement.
{"series": "Core levels after adsorption of Ru(EtCp)2 on monoclinic HfO₂(-111)", "what_changes": "how the surface is ended", "about": "These values are gathered from the members' own records, and the series may have further members that aren't given here. A pair of members is compared in the methods that have both. The methods disagree on it if two put it in opposite orders, each by more than any stated margin, and it's otherwise too close to tell if one is within that margin. Signs are counted likewise. A percentage is null where the mean size is within the margin. Agreement between methods doesn't show that they're right.", "quantities": [{"quantity": "Ru 3d5/2 binding energy from the clean face's vacuum level, in eV", "methods_and_checks": ["Plane-wave PAW DFT in VASP 6.6.1, as the difference of total energies with and without a core hole, corrected on a surface for the hole's periodic images. Each functional takes the same structure, which r²SCAN+rVV10 in our DFT code relaxed, mostly from a learned potential's proposal. Each element's binding energies are tied to one measured line, so the functionals' agreement on their size shows little, and it's their changes between members that test them. The runs have a frozen core, and on our test molecules r²SCAN's 2p shifts of Al, Si, P and S were on average 6 to 7% larger than all-electron PySCF's, by up to 0.6 eV, and some metals' were off by as large a share or more. A small shift whose initial- and final-state parts nearly cancel can be off by a larger one. A member with unlike atoms of an element gives the sort that its note names. Unless the quantity names an element, that atom can be of another element from one member to the next, as the one that binds comes first. Outside metals each face has its own zero, its vacuum level, so a change of binding energy between faces includes that of their potentials, and spectra wouldn't show it as it stands. Members can differ in their site and coverage, and their own records have the known errors."], "members": [{"member": "bare monoclinic HfO₂(-111)", "note": "3d5/2 of Ru in Ru(EtCp)2, bonded to 10 C; its sort is unchecked against measurements", "r²SCAN": 285.62, "HSE06": 285.62, "PBEsol": 285.5}, {"member": "hydroxylated monoclinic HfO₂(-111), with 2.3 terminal OH and 2.3 bridging OH per nm²", "note": "3d5/2 of Ru in Ru(EtCp)2 (which has no bond to the surface), bonded to 10 C; its sort is unchecked against measurements", "r²SCAN": 285.2, "HSE06": 285.2, "PBEsol": 285.08}], "agreement": {"margin": 0.1, "all methods": {"on_each_member's_sign": {"agree": 2, "disagree": 0}, "on_each_pair's_order": {"agree": 1, "disagree": 0}}, "HSE06 against r²SCAN": {"on_each_member's_sign": {"agree": 2, "disagree": 0}, "on_each_pair's_order": {"agree": 1, "disagree": 0}, "mean_difference": 0.0, "mean_absolute_difference_as_percent_of_the_mean_size": 0.0, "mean_absolute_difference_in_changes_between_members_as_percent_of_their_mean_size": 0.0}, "PBEsol against r²SCAN": {"on_each_member's_sign": {"agree": 2, "disagree": 0}, "on_each_pair's_order": {"agree": 1, "disagree": 0}, "mean_difference": -0.12, "mean_absolute_difference_as_percent_of_the_mean_size": 0.0, "mean_absolute_difference_in_changes_between_members_as_percent_of_their_mean_size": 0.0}}}, {"quantity": "shift from free Ru(EtCp)2's Ru bonded to 10 C, in eV", "methods_and_checks": ["Plane-wave PAW DFT in VASP 6.6.1, as the difference of total energies with and without a core hole, corrected on a surface for the hole's periodic images. Each functional takes the same structure, which r²SCAN+rVV10 in our DFT code relaxed, mostly from a learned potential's proposal. Each element's binding energies are tied to one measured line, so the functionals' agreement on their size shows little, and it's their changes between members that test them. The runs have a frozen core, and on our test molecules r²SCAN's 2p shifts of Al, Si, P and S were on average 6 to 7% larger than all-electron PySCF's, by up to 0.6 eV, and some metals' were off by as large a share or more. A small shift whose initial- and final-state parts nearly cancel can be off by a larger one. A member with unlike atoms of an element gives the sort that its note names. Unless the quantity names an element, that atom can be of another element from one member to the next, as the one that binds comes first. Outside metals each face has its own zero, its vacuum level, so a change of binding energy between faces includes that of their potentials, and spectra wouldn't show it as it stands. Members can differ in their site and coverage, and their own records have the known errors."], "members": [{"member": "bare monoclinic HfO₂(-111)", "note": "3d5/2 of Ru in Ru(EtCp)2, bonded to 10 C; counted from free Ru(EtCp)2's Ru bonded to 10 C; its sort is unchecked against measurements", "r²SCAN": 0.14, "HSE06": 0.13, "PBEsol": 0.07}, {"member": "hydroxylated monoclinic HfO₂(-111), with 2.3 terminal OH and 2.3 bridging OH per nm²", "note": "3d5/2 of Ru in Ru(EtCp)2 (which has no bond to the surface), bonded to 10 C; counted from free Ru(EtCp)2's Ru bonded to 10 C; its sort is unchecked against measurements", "r²SCAN": -0.28, "HSE06": -0.28, "PBEsol": -0.34}], "agreement": {"margin": 0.1, "all methods": {"on_each_member's_sign": {"agree": 1, "disagree": 0, "too_close_to_tell": 1}, "on_each_pair's_order": {"agree": 1, "disagree": 0}}, "HSE06 against r²SCAN": {"on_each_member's_sign": {"agree": 2, "disagree": 0}, "on_each_pair's_order": {"agree": 1, "disagree": 0}, "mean_difference": -0.005, "mean_absolute_difference_as_percent_of_the_mean_size": 2.4, "mean_absolute_difference_in_changes_between_members_as_percent_of_their_mean_size": 2.4}, "PBEsol against r²SCAN": {"on_each_member's_sign": {"agree": 1, "disagree": 0, "too_close_to_tell": 1}, "on_each_pair's_order": {"agree": 1, "disagree": 0}, "mean_difference": -0.065, "mean_absolute_difference_as_percent_of_the_mean_size": 31.0, "mean_absolute_difference_in_changes_between_members_as_percent_of_their_mean_size": 2.4}}}, {"quantity": "C 1s binding energy from the clean face's vacuum level, in eV", "methods_and_checks": ["Plane-wave PAW DFT in VASP 6.6.1, as the difference of total energies with and without a core hole, corrected on a surface for the hole's periodic images. Each functional takes the same structure, which r²SCAN+rVV10 in our DFT code relaxed, mostly from a learned potential's proposal. Each element's binding energies are tied to one measured line, so the functionals' agreement on their size shows little, and it's their changes between members that test them. The runs have a frozen core, and on our test molecules r²SCAN's 2p shifts of Al, Si, P and S were on average 6 to 7% larger than all-electron PySCF's, by up to 0.6 eV, and some metals' were off by as large a share or more. A small shift whose initial- and final-state parts nearly cancel can be off by a larger one. A member with unlike atoms of an element gives the sort that its note names. Unless the quantity names an element, that atom can be of another element from one member to the next, as the one that binds comes first. Outside metals each face has its own zero, its vacuum level, so a change of binding energy between faces includes that of their potentials, and spectra wouldn't show it as it stands. Members can differ in their site and coverage, and their own records have the known errors."], "members": [{"member": "bare monoclinic HfO₂(-111)", "note": "1s of C in Ru(EtCp)2, bonded to H, 2 C and Ru, and to Hf of the surface; its sort is unchecked against measurements", "r²SCAN": 289.74, "HSE06": 289.83, "PBEsol": 289.82}, {"member": "hydroxylated monoclinic HfO₂(-111), with 2.3 terminal OH and 2.3 bridging OH per nm²", "note": "1s of C in Ru(EtCp)2 (which has no bond to the surface), bonded to H, 2 C and Ru; its sort is unchecked against measurements", "r²SCAN": 289.54, "HSE06": 289.62, "PBEsol": 289.62}], "agreement": {"margin": 0.1, "all methods": {"on_each_member's_sign": {"agree": 2, "disagree": 0}, "on_each_pair's_order": {"agree": 1, "disagree": 0}}, "HSE06 against r²SCAN": {"on_each_member's_sign": {"agree": 2, "disagree": 0}, "on_each_pair's_order": {"agree": 1, "disagree": 0}, "mean_difference": 0.085, "mean_absolute_difference_as_percent_of_the_mean_size": 0.0, "mean_absolute_difference_in_changes_between_members_as_percent_of_their_mean_size": 5.0}, "PBEsol against r²SCAN": {"on_each_member's_sign": {"agree": 2, "disagree": 0}, "on_each_pair's_order": {"agree": 1, "disagree": 0}, "mean_difference": 0.08, "mean_absolute_difference_as_percent_of_the_mean_size": 0.0, "mean_absolute_difference_in_changes_between_members_as_percent_of_their_mean_size": 0.0}}}, {"quantity": "shift from free Ru(EtCp)2's C bonded to H, 2 C and Ru, in eV", "methods_and_checks": ["Plane-wave PAW DFT in VASP 6.6.1, as the difference of total energies with and without a core hole, corrected on a surface for the hole's periodic images. Each functional takes the same structure, which r²SCAN+rVV10 in our DFT code relaxed, mostly from a learned potential's proposal. Each element's binding energies are tied to one measured line, so the functionals' agreement on their size shows little, and it's their changes between members that test them. The runs have a frozen core, and on our test molecules r²SCAN's 2p shifts of Al, Si, P and S were on average 6 to 7% larger than all-electron PySCF's, by up to 0.6 eV, and some metals' were off by as large a share or more. A small shift whose initial- and final-state parts nearly cancel can be off by a larger one. A member with unlike atoms of an element gives the sort that its note names. Unless the quantity names an element, that atom can be of another element from one member to the next, as the one that binds comes first. Outside metals each face has its own zero, its vacuum level, so a change of binding energy between faces includes that of their potentials, and spectra wouldn't show it as it stands. Members can differ in their site and coverage, and their own records have the known errors."], "members": [{"member": "bare monoclinic HfO₂(-111)", "note": "1s of C in Ru(EtCp)2, bonded to H, 2 C and Ru, and to Hf of the surface; counted from free Ru(EtCp)2's C bonded to H, 2 C and Ru (the one at 289.77 eV in r²SCAN, 1.43, 1.43 and 2.18 Å from its heavy neighbours); its sort is unchecked against measurements", "r²SCAN": -0.03, "HSE06": -0.03, "PBEsol": -0.08}, {"member": "hydroxylated monoclinic HfO₂(-111), with 2.3 terminal OH and 2.3 bridging OH per nm²", "note": "1s of C in Ru(EtCp)2 (which has no bond to the surface), bonded to H, 2 C and Ru; counted from free Ru(EtCp)2's C bonded to H, 2 C and Ru (the one at 289.77 eV in r²SCAN, 1.43, 1.43 and 2.18 Å from its heavy neighbours); its sort is unchecked against measurements. Of its like atoms that share a line, only the one with the hole gives the shift. They differ in the gas, so a step to another member can include a change of atom.", "r²SCAN": -0.23, "HSE06": -0.23, "PBEsol": -0.28}], "agreement": {"margin": 0.1, "all methods": {"on_each_member's_sign": {"agree": 1, "disagree": 0, "too_close_to_tell": 1}, "on_each_pair's_order": {"agree": 1, "disagree": 0}}, "HSE06 against r²SCAN": {"on_each_member's_sign": {"agree": 1, "disagree": 0, "too_close_to_tell": 1}, "on_each_pair's_order": {"agree": 1, "disagree": 0}, "mean_difference": 0.0, "mean_absolute_difference_as_percent_of_the_mean_size": 0.0, "mean_absolute_difference_in_changes_between_members_as_percent_of_their_mean_size": 0.0}, "PBEsol against r²SCAN": {"on_each_member's_sign": {"agree": 1, "disagree": 0, "too_close_to_tell": 1}, "on_each_pair's_order": {"agree": 1, "disagree": 0}, "mean_difference": -0.05, "mean_absolute_difference_as_percent_of_the_mean_size": 38.5, "mean_absolute_difference_in_changes_between_members_as_percent_of_their_mean_size": 0.0}}}, {"quantity": "shift from free Ru(EtCp)2's C bonded to 3 C and Ru, in eV", "methods_and_checks": ["Plane-wave PAW DFT in VASP 6.6.1, as the difference of total energies with and without a core hole, corrected on a surface for the hole's periodic images. Each functional takes the same structure, which r²SCAN+rVV10 in our DFT code relaxed, mostly from a learned potential's proposal. Each element's binding energies are tied to one measured line, so the functionals' agreement on their size shows little, and it's their changes between members that test them. The runs have a frozen core, and on our test molecules r²SCAN's 2p shifts of Al, Si, P and S were on average 6 to 7% larger than all-electron PySCF's, by up to 0.6 eV, and some metals' were off by as large a share or more. A small shift whose initial- and final-state parts nearly cancel can be off by a larger one. A member with unlike atoms of an element gives the sort that its note names. Unless the quantity names an element, that atom can be of another element from one member to the next, as the one that binds comes first. Outside metals each face has its own zero, its vacuum level, so a change of binding energy between faces includes that of their potentials, and spectra wouldn't show it as it stands. Members can differ in their site and coverage, and their own records have the known errors."], "members": [{"member": "bare monoclinic HfO₂(-111)", "note": "1s of C in Ru(EtCp)2, bonded to 3 C and Ru; counted from free Ru(EtCp)2's C bonded to 3 C and Ru; its sort is unchecked against measurements", "r²SCAN": 0.2, "HSE06": 0.18, "PBEsol": 0.14}, {"member": "hydroxylated monoclinic HfO₂(-111), with 2.3 terminal OH and 2.3 bridging OH per nm²", "note": "1s of C in Ru(EtCp)2 (which has no bond to the surface), bonded to 3 C and Ru; counted from free Ru(EtCp)2's C bonded to 3 C and Ru; its sort is unchecked against measurements", "r²SCAN": -0.22, "HSE06": -0.22, "PBEsol": -0.27}], "agreement": {"margin": 0.1, "all methods": {"on_each_member's_sign": {"agree": 2, "disagree": 0}, "on_each_pair's_order": {"agree": 1, "disagree": 0}}, "HSE06 against r²SCAN": {"on_each_member's_sign": {"agree": 2, "disagree": 0}, "on_each_pair's_order": {"agree": 1, "disagree": 0}, "mean_difference": -0.01, "mean_absolute_difference_as_percent_of_the_mean_size": 4.8, "mean_absolute_difference_in_changes_between_members_as_percent_of_their_mean_size": 4.8}, "PBEsol against r²SCAN": {"on_each_member's_sign": {"agree": 2, "disagree": 0}, "on_each_pair's_order": {"agree": 1, "disagree": 0}, "mean_difference": -0.055, "mean_absolute_difference_as_percent_of_the_mean_size": 26.2, "mean_absolute_difference_in_changes_between_members_as_percent_of_their_mean_size": 2.4}}}, {"quantity": "shift from free Ru(EtCp)2's C bonded to 2 H and 2 C, in eV", "methods_and_checks": ["Plane-wave PAW DFT in VASP 6.6.1, as the difference of total energies with and without a core hole, corrected on a surface for the hole's periodic images. Each functional takes the same structure, which r²SCAN+rVV10 in our DFT code relaxed, mostly from a learned potential's proposal. Each element's binding energies are tied to one measured line, so the functionals' agreement on their size shows little, and it's their changes between members that test them. The runs have a frozen core, and on our test molecules r²SCAN's 2p shifts of Al, Si, P and S were on average 6 to 7% larger than all-electron PySCF's, by up to 0.6 eV, and some metals' were off by as large a share or more. A small shift whose initial- and final-state parts nearly cancel can be off by a larger one. A member with unlike atoms of an element gives the sort that its note names. Unless the quantity names an element, that atom can be of another element from one member to the next, as the one that binds comes first. Outside metals each face has its own zero, its vacuum level, so a change of binding energy between faces includes that of their potentials, and spectra wouldn't show it as it stands. Members can differ in their site and coverage, and their own records have the known errors."], "members": [{"member": "bare monoclinic HfO₂(-111)", "note": "1s of C in Ru(EtCp)2, bonded to 2 H and 2 C; counted from free Ru(EtCp)2's C bonded to 2 H and 2 C; its sort is unchecked against measurements", "r²SCAN": -0.01, "HSE06": -0.03, "PBEsol": -0.07}, {"member": "hydroxylated monoclinic HfO₂(-111), with 2.3 terminal OH and 2.3 bridging OH per nm²", "note": "1s of C in Ru(EtCp)2 (which has no bond to the surface), bonded to 2 H and 2 C; counted from free Ru(EtCp)2's C bonded to 2 H and 2 C; its sort is unchecked against measurements", "r²SCAN": -0.24, "HSE06": -0.24, "PBEsol": -0.3}], "agreement": {"margin": 0.1, "all methods": {"on_each_member's_sign": {"agree": 1, "disagree": 0, "too_close_to_tell": 1}, "on_each_pair's_order": {"agree": 1, "disagree": 0}}, "HSE06 against r²SCAN": {"on_each_member's_sign": {"agree": 1, "disagree": 0, "too_close_to_tell": 1}, "on_each_pair's_order": {"agree": 1, "disagree": 0}, "mean_difference": -0.01, "mean_absolute_difference_as_percent_of_the_mean_size": 8.0, "mean_absolute_difference_in_changes_between_members_as_percent_of_their_mean_size": 8.7}, "PBEsol against r²SCAN": {"on_each_member's_sign": {"agree": 1, "disagree": 0, "too_close_to_tell": 1}, "on_each_pair's_order": {"agree": 1, "disagree": 0}, "mean_difference": -0.06, "mean_absolute_difference_as_percent_of_the_mean_size": 48.0, "mean_absolute_difference_in_changes_between_members_as_percent_of_their_mean_size": 0.0}}}, {"quantity": "shift from free Ru(EtCp)2's C bonded to 3 H and C, in eV", "methods_and_checks": ["Plane-wave PAW DFT in VASP 6.6.1, as the difference of total energies with and without a core hole, corrected on a surface for the hole's periodic images. Each functional takes the same structure, which r²SCAN+rVV10 in our DFT code relaxed, mostly from a learned potential's proposal. Each element's binding energies are tied to one measured line, so the functionals' agreement on their size shows little, and it's their changes between members that test them. The runs have a frozen core, and on our test molecules r²SCAN's 2p shifts of Al, Si, P and S were on average 6 to 7% larger than all-electron PySCF's, by up to 0.6 eV, and some metals' were off by as large a share or more. A small shift whose initial- and final-state parts nearly cancel can be off by a larger one. A member with unlike atoms of an element gives the sort that its note names. Unless the quantity names an element, that atom can be of another element from one member to the next, as the one that binds comes first. Outside metals each face has its own zero, its vacuum level, so a change of binding energy between faces includes that of their potentials, and spectra wouldn't show it as it stands. Members can differ in their site and coverage, and their own records have the known errors."], "members": [{"member": "bare monoclinic HfO₂(-111)", "note": "1s of C in Ru(EtCp)2, bonded to 3 H and C; counted from free Ru(EtCp)2's C bonded to 3 H and C; its sort is unchecked against measurements", "r²SCAN": 0.05, "HSE06": 0.05, "PBEsol": -0.01}, {"member": "hydroxylated monoclinic HfO₂(-111), with 2.3 terminal OH and 2.3 bridging OH per nm²", "note": "1s of C in Ru(EtCp)2 (which has no bond to the surface), bonded to 3 H and C; counted from free Ru(EtCp)2's C bonded to 3 H and C; its sort is unchecked against measurements", "r²SCAN": -0.45, "HSE06": -0.44, "PBEsol": -0.52}], "agreement": {"margin": 0.1, "all methods": {"on_each_member's_sign": {"agree": 1, "disagree": 0, "too_close_to_tell": 1}, "on_each_pair's_order": {"agree": 1, "disagree": 0}}, "HSE06 against r²SCAN": {"on_each_member's_sign": {"agree": 1, "disagree": 0, "too_close_to_tell": 1}, "on_each_pair's_order": {"agree": 1, "disagree": 0}, "mean_difference": 0.005, "mean_absolute_difference_as_percent_of_the_mean_size": 2.0, "mean_absolute_difference_in_changes_between_members_as_percent_of_their_mean_size": 2.0}, "PBEsol against r²SCAN": {"on_each_member's_sign": {"agree": 1, "disagree": 0, "too_close_to_tell": 1}, "on_each_pair's_order": {"agree": 1, "disagree": 0}, "mean_difference": -0.065, "mean_absolute_difference_as_percent_of_the_mean_size": 26.0, "mean_absolute_difference_in_changes_between_members_as_percent_of_their_mean_size": 2.0}}}]}